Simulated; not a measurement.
{"formula": "Tm", "space_group": "P6_3/mmc", "property": "sound speeds, the Debye temperature, and rough estimates of the thermal conductivity", "method": {"name": "Christoffel's equation for sound, starting from the crystal as relaxed in revPBE", "program": "dft", "run_in": "revPBE", "by_quantity": ["Debye temperature, longitudinal speed of sound, transverse speed of sound: revPBE, from the elastic constants"], "in_general": "The elastic constants, from strained cells in the ground state's own method, give the speeds and the Debye temperature. Cahill's model gives the conductivity of a glass, and Slack's formula a rough one for the crystal, with no scattering calculated and the anharmonicity guessed from Poisson's ratio. In our test on 51 measured crystals, with r²SCAN's elastic constants, Slack's was typically off by a factor of 2.6, either way. The ground state's own program gives the stresses. Our own scripts fit the elastic constants to them, and apply the published formulas.", "caveats": ["Our PAW files hold the 4f electrons of Tm in the core, as those of a trivalent ion, so its 4f moments and levels are left out unless a method treats that shell by name."]}, "structure": {"cell": {"a": 3.597, "c": 5.592}, "sites": [["Tm", "2c", "1/3", "2/3", 0.25]], "relaxed_in": "revPBE", "starting_structure": "a measured one from the Crystallography Open Database"}, "values": {"longitudinal_sound_speed_of_a_polycrystal_in_km/s": 3.03, "shear_sound_speed_of_a_polycrystal_in_km/s": 1.81, "Debye_mean_of_the_sound_speeds_in_km/s": 2.0, "highest_sound_speed_in_any_direction_in_km/s": 3.11, "lowest_sound_speed_in_any_direction_in_km/s": 1.78, "acoustic_impedance_of_a_polycrystal_in_MRayl": 27.1, "Debye_temperature_from_the_elastic_constants_in_K": 189, "least_lattice_thermal_conductivity_at_300_K_by_Cahill's_model_in_W/(m_K)": 0.36, "lattice_thermal_conductivity_at_300_K_by_Slack's_formula_in_W/(m_K)": null}, "notes_on_the_results": {"notes": ["Sound, from the elastic constants by the DFT code's revPBE: in a polycrystal 3.03 km/s lengthwise and 1.81 in shear, from a bulk modulus of 43.0 GPa, a shear modulus of 29.4 GPa and a density of 8.96 g/cm³. Its acoustic impedance is 27.1 MRayl.", "The three waves' speeds in km/s are 3.05, 1.78 and 1.78 along a; 3.11, 1.78 and 1.78 along c. Over all directions they range from 1.78 to 3.11.", "Debye temperature: 189 K, from a mean speed of 2.00 km/s, which is over the single crystal's directions and weights the slowest waves most.", "Cahill's model gives 0.36 W/(m K) at 300 K for the conductivity that its lattice would have as a glass, which is roughly the least that it could have.", "In revPBE it is a metal, whose electrons carry and scatter heat, so Slack's estimate is left out."]}, "run_times": {"this_calculation": ["revPBE relaxation in a fixed cell for the elastic constants, 2 runs (2 atoms, 7,935 k-points, 1 step): 4 s each on 4 vCPUs (AMD EPYC).", "revPBE relaxation in a fixed cell for the elastic constants, 2 runs (2 atoms, 7,935 k-points, 3 steps): 13 to 15 s each on 16 vCPUs (AMD EPYC).", "Together these used 8.0 vCPU-minutes."]}}